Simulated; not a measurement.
{"formula": "Pr5C2Br9", "space_group": "P2_1/c", "property": "refractive index and optical absorption", "method": {"name": "r²SCAN+rVV10 by independent particles, moved to HSE06's gap, without excitons, local fields, phonons or spin–orbit coupling", "program": "our DFT code", "known_error": "We have no test with 4f electrons held in the core, and in our tests on 54 other crystals with direct gaps over 1.2 eV, it missed the refractive index measured below the gap by 3% on average."}, "notes": ["Local fields, which are strong in a molecule or a molecular ion, would lower the index most along its bonds, and can halve the birefringence. The 4f electrons of Pr are held in the core, so every transition from or to them is missing, and the real crystal can absorb light below these onsets.", "The onsets share the error of HSE06's gap. In our tests on six semiconductors with 4f electrons in the core, HSE06's gap was narrower than the measured one, mostly an edge of absorption, by 0.35 eV on average and by up to 0.6.", "Coordinates of k are in the reciprocal axes of the conventional cell.", "The remaining notes are on the crystal's structure and ground state.", "Pr is calculated as trivalent, with its 4f electrons held in the core, so their moment and levels are left out. Its PAW file is pslibrary's, regenerated with an added f projector that was set by agreement with VASP.", "The gap of a halide in r²SCAN+rVV10 is typically 25 to 35% too narrow, by our tests."], "values": {"refractive_index_at_long_wavelengths": 2.28, "electronic_permittivity": 5.21, "refractive_index_at_589_nm": 2.66, "refractive_index_at_589_nm_by_polarisation": {"at 11° from c": 2.42, "at 23° from a": 2.66, "along b": 2.89}, "birefringence_at_long_wavelengths": 0.185, "birefringence_at_589_nm": 0.478, "abbe_number": null, "onset_of_direct_absorption_at_1_per_μm_eV": 2.16, "onset_above_band_gap_eV": 0.02, "onset_of_direct_absorption_at_10_per_μm_eV": 2.52, "direct_absorption_at_589_nm_per_μm": 0, "efficiency_of_an_ideal_solar_cell_0.5_μm_thick_by_direct_absorption_percent": 19.1}, "structure": {"cell": {"a": 10.128, "b": 18.921, "c": 12.069, "beta": 124.05}, "sites": [["Pr", "4e", 0.1004, 0.2229, 0.229], ["Pr", "4e", 0.114, 0.0204, 0.2399], ["Pr", "4e", 0.1173, 0.6157, 0.1352], ["Pr", "4e", 0.3223, 0.5817, 0.5201], ["Pr", "4e", 0.3415, 0.7308, 0.9095], ["C", "4e", 0.0613, 0.6154, 0.3135], ["C", "4e", 0.1672, 0.6741, 0.3466], ["Br", "4e", 0.0624, 0.6355, 0.8445], ["Br", "4e", 0.1298, 0.2355, 0.4976], ["Br", "4e", 0.152, 0.0546, 0.0018], ["Br", "4e", 0.1809, 0.0284, 0.5125], ["Br", "4e", 0.3474, 0.7293, 0.1741], ["Br", "4e", 0.3737, 0.5879, 0.7874], ["Br", "4e", 0.377, 0.1246, 0.3509], ["Br", "4e", 0.3915, 0.1747, 0.9002], ["Br", "4e", 0.4066, 0.5331, 0.3335]], "relaxed_in": "r²SCAN+rVV10", "starting_structure": "a measured one from the Crystallography Open Database"}, "ground_state": {"method": "r²SCAN+rVV10", "program": "our DFT code", "energy_above_hull_meV_per_atom": 4, "magnetic_order_without_4f_moments": "none"}, "notes_on_the_results": {"notes": ["Every transition is moved up by 0.43 eV, which makes the least direct gap 2.14 eV, as in HSE06. That is also its band gap.", "The transition across r²SCAN+rVV10's least direct gap, at the zone-boundary point k = (0.5, 0, 0), is forbidden or nearly so: its Kane energy 2|p|²/m is under 0.01 eV. The first transition at that point whose mean Kane energy is 1 eV or more lies 0.58 eV higher.", "Some polarisation reaches 1 per μm at 2.14 eV, and at 2.23 eV all of them do, a spread of 0.09 eV. The first polarisation lies along b and the last at 26° from c, 90° apart.", "Up to 9 eV, the mean ε₂, smoothed by 0.1 eV, has peaks of 4.5 at 3.1 eV and 6.1 at 7.7 eV.", "The mean index rises by 0.3842 from 656 to 486 nm, for an Abbe number of 4.3, which doesn't count, since the crystal absorbs at or near those wavelengths.", "Sunlight (AM1.5G) offers 11.6 mA/cm² above the band gap of 2.14 eV, of which a film 500 nm thick on a mirror, with no reflection at its front, absorbs 11.3. With only the radiative loss of a perfect absorber with that gap, a film's efficiency would be 19.1%."]}, "run_times": {"this_property": ["Our DFT code, HSE06 single point with band energies (64 atoms, 3 k-points, bands at 7 k-points): 50 min on 32 vCPUs (Intel Xeon).", "Our DFT code, r²SCAN+rVV10 single point with independent-particle optics (64 atoms, 12 k-points, 685 bands, k·p interpolation between the k-points): 4.8 min on 16 vCPUs (Intel Xeon).", "Our DFT code, r²SCAN+rVV10 single point with independent-particle optics (64 atoms, 12 k-points, 1 k-point for the optics, 218 empty bands): 3.5 min on 16 vCPUs (Intel Xeon).", "Together these used 29 vCPU-hours."]}}